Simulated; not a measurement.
{"formula": "NdNi2Sb2", "space_group": "P4/nmm", "property": "electric field gradients and quadrupole couplings", "method": {"name": "r²SCAN", "program": "our DFT code", "known_error": "In our tests on 74 crystals, 83 quadrupole couplings of various elements lay typically 10% from the measured ones, and within 25% four times in five, though small ones can be far off."}, "notes": ["The gradients are for atoms at rest. Vzz is the tensor's principal value of largest size. A coupling is the size of eQVzz/h, for the isotope's tabulated quadrupole moment Q (Stone, IAEA, INDC(NDS)-0833, 2021). A site's number counts its element's sites in the structure's order.", "Spin–orbit coupling is left out, which can move the gradients at and beside Sb. In our tests it moved some heavy elements' by next to nothing, and Bi's in Bi₂Se₃ by over half.", "In our tests on five metals of lanthanides with 4f in the core, each relaxed in both codes, our DFT code's and VASP's gradients at atoms other than the lanthanide and Pt differed by up to a quarter, and small ones and their asymmetries by more.", "Any hyperfine field from the 4f moments of Nd is left out.", "The remaining notes are on the crystal's structure and ground state.", "Nd is calculated as trivalent, with its 4f electrons held in the core, so their moment and levels are left out. Its PAW file is pslibrary's, regenerated with an added f projector that was set by agreement with VASP.", "The ground state's values with spin–orbit coupling are our DFT code's without it, plus the changes that VASP finds in r²SCAN, since our DFT code can't add it with our PAW files that hold 4f electrons in the core."], "caution": "Some of these results are doubtful; see the notes after them.", "structure": {"origin_choice": 2, "cell": {"a": 4.454, "c": 9.955}, "sites": [["Nd", "2c", 0.25, 0.25, 0.2385], ["Ni", "2a", 0.75, 0.25, 0], ["Ni", "2c", 0.25, 0.25, 0.6228], ["Sb", "2b", 0.75, 0.25, 0.5], ["Sb", "2c", 0.25, 0.25, 0.8742]], "relaxed_in": "r²SCAN", "starting_structure": "a calculated one from the Materials Project"}, "values": {"sites": {"Nd": {"Vzz_1e21_V_per_m2": null}, "Ni1": {"Vzz_1e21_V_per_m2": -0.69, "asymmetry": 0.0, "isotope": "61Ni", "quadrupole_coupling_size_MHz": 2.71, "highest_NQR_line_MHz": 1.36}, "Ni2": {"Vzz_1e21_V_per_m2": -0.42, "asymmetry": 0.0, "isotope": "61Ni", "quadrupole_coupling_size_MHz": 1.66, "highest_NQR_line_MHz": 0.832}, "Sb1": {"Vzz_1e21_V_per_m2": -17.8, "asymmetry": 0.0, "Vzz_axis": "along c", "isotope": "121Sb", "quadrupole_coupling_size_MHz": 234, "highest_NQR_line_MHz": 70.2}, "Sb2": {"Vzz_1e21_V_per_m2": 0.0}}}, "ground_state": {"method": "r²SCAN", "program": "our DFT code", "energy_above_hull_meV_per_atom": 0, "magnetic_order_without_4f_moments": "none"}, "notes_on_the_results": {"notes": ["In 10²¹ V/m², Vzz comes out as +1.38 (asymmetry 0.00) at Nd. That isn't given as a value, since the 4f electrons are frozen as a round shell, which leaves out their own gradient.", "By Löwdin's projections, Sb1's p orbital along the axis of Vzz holds 1.33 electrons, and the two across it 1.10 each on average. These counts move charge from anions to cations, so they compare only between sites with like neighbours, and to about 0.03 electron. In our tests such counts followed large changes of a gradient, but not always those of about 10%.", "At Sb2, Vzz is under 0.005 in size, and is counted as zero.", "The gradient at Ni1 and Ni2 is less sure than the known error says. In our repeats of gradients over 0.3 × 10²¹ V/m² that passed our other checks, our DFT code's and VASP's sizes differed by over a quarter at 17 of 48 sites of Ni and 12 of 44 of Ir, against 4% of all others.", "At Ni1 and Ni2, a coarser mesh of k-points may change the gradient by up to a quarter, or by 0.04 × 10²¹ V/m² where it is small.", "The remaining notes are on the crystal's structure and ground state.", "Learned potentials relaxed some other structures of this formula and put them higher, and DFT didn't calculate them, so one may still be lower."]}, "run_times": {"this_property": ["Our DFT code, r²SCAN single point with electric field gradients, 2 runs (10 atoms): 16 s (968 k-points) and 36 s (1,944 k-points) on 16 vCPUs (AMD EPYC).", "Our DFT code, r²SCAN single point (10 atoms, 432 k-points): 41 s on 4 vCPUs (AMD EPYC).", "Together these used 17 vCPU-minutes."]}}